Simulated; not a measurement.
{"formula": "SiC", "space_group": "F-43m", "property": "a dopant's or impurity's charge states, levels and formation energy", "of": {"defect": "interstitial Co"}, "series": ["Guests between the atoms in SiC (F-43m)", "Co between the atoms in different crystals"], "results": {"r²SCAN": {"method": {"name": "r²SCAN supercell at one k-point, searched from several starting structures in PBEsol, corrected for its size, and set against HSE06's band edges, with the energies of the states that are stable or nearly so from a larger supercell of 144 atoms", "program": "VASP 6.6.1 for the supercells and the alignment of the band edges, and our DFT code for the host's permittivities, gap in HSE06 and competing phases, with our own scripts for the search, the relaxations and the size correction", "known_error": "As it's run here, against 10 measured levels of interstitials (all in Si or Ge), this method was 0.08 eV off on average, or 7% of the gap (18% at worst), where guessing mid-gap is 27% off. Any that it didn't find in the gap (2) count as at its edge. That passed our mark. The tests of the method as it's run here weren't blind: the calculation, and our rules for which values count, were refined after results on those cases had been seen, though nothing was fitted to them. Formation energies were checked only for 8 interstitial 3d metals in Si, and were 0.43 eV (16%) from measured ones on average, and mostly too low.", "formation_energies": "They are VASP's, all lowered by 0.03 eV, which is our DFT code's difference from it on single points at a charge of +1, each with its own elements. That is because VASP's PAW files here are lighter."}, "values": {"host_band_gap_in_HSE06_eV": 2.23, "stable_charges": [3, 2, 1, 0, -1], "transition_levels": [{"charges": "+3/+2", "above_valence_band_eV": 0.18, "below_conduction_band_eV": 2.05}, {"charges": "+2/+1", "above_valence_band_eV": 0.36, "below_conduction_band_eV": 1.87}, {"charges": "+1/0", "above_valence_band_eV": 1.41, "below_conduction_band_eV": 0.82}, {"charges": "0/-1", "above_valence_band_eV": 1.8, "below_conduction_band_eV": 0.43}], "formation_energy_with_fermi_level_at_valence_band_top_eV": {"+3": 3.08, "+2": 3.25, "+1": 3.61, "0": 5.02, "-1": 6.81}, "formation_energy_with_fermi_level_in_mid_gap_eV": 4.73, "growth_for_these_energies": {"favours_the_defect": "most", "chemical_potentials_from_elements_at_0_K_eV": {"Co": -0.4}, "in_equilibrium_with": ["elemental C", "solid CoSi from the Materials Project"]}, "unpaired_electrons": {"+3": 0, "+2": 1, "+1": 2, "0": 1, "-1": 0}, "capture_of_a_carrier": {"charge_before": 0, "captures": "hole", "zero_phonon_line_eV": 1.41, "relaxation_energy_eV": 0.34, "mean_phonon_energy_meV": 79, "huang_rhys_factor": 4.3, "classical_barrier_to_nonradiative_capture_eV": 0.82, "emission_peak_if_radiative_eV": 1.06, "emission_width_at_300_K_eV": 0.41}}, "bader_charges": {"method": "Bader's partition of r²SCAN's density in our DFT code, on VASP's structures and spins, in units of e. They are usually much smaller than formal charges.", "by_the_cell's_charge": {"+3": {"guest": 0.31, "nearest_neighbours": [{"element": "Si", "count": 4, "mean_charge": 2.86, "in_the_perfect_crystal": 2.89}, {"element": "C", "count": 6, "mean_charge": -2.59, "in_the_perfect_crystal": -2.89}]}, "+2": {"guest": 0.2, "nearest_neighbours": [{"element": "Si", "count": 4, "mean_charge": 2.84, "in_the_perfect_crystal": 2.89}, {"element": "C", "count": 6, "mean_charge": -2.66, "in_the_perfect_crystal": -2.89}]}, "+1": {"guest": 0.23, "nearest_neighbours": [{"element": "Si", "count": 1, "mean_charge": 2.81, "in_the_perfect_crystal": 2.89}, {"element": "C", "count": 4, "mean_charge": -2.72, "in_the_perfect_crystal": -2.89}]}, "0": {"guest": -0.05, "nearest_neighbours": [{"element": "Si", "count": 6, "mean_charge": 2.82, "in_the_perfect_crystal": 2.89}, {"element": "C", "count": 4, "mean_charge": -2.78, "in_the_perfect_crystal": -2.89}]}, "−1": {"guest": -0.33, "nearest_neighbours": [{"element": "Si", "count": 6, "mean_charge": 2.81, "in_the_perfect_crystal": 2.89}, {"element": "C", "count": 4, "mean_charge": -2.84, "in_the_perfect_crystal": -2.89}]}}}, "second_code": {"method": "Our DFT code repeated the stable states in r²SCAN as single points on VASP's structures and spins, with its own PAW files and its own energies of the elements. It then searched each for a lower electronic state, with the spin free and the atoms held. The structures, the band edges, any change in a larger supercell and any hydrogen-like estimate are taken from the first calculation, so those aren't checked.", "levels_above_valence_band": {"(+3/+2)": {"VASP_eV": 0.18, "dft_eV": 0.18, "difference_as_percent_of_the_gap": 0.0}, "(+2/+1)": {"VASP_eV": 0.36, "dft_eV": 0.39, "difference_as_percent_of_the_gap": 1.6}, "(+1/0)": {"VASP_eV": 1.41, "dft_eV": 1.42, "difference_as_percent_of_the_gap": 0.8}, "(0/−1)": {"VASP_eV": 1.8, "dft_eV": 1.81, "difference_as_percent_of_the_gap": 0.6}}, "formation_energy_from_the_elements_in_mid_gap": {"VASP_eV": 4.36, "dft_eV": 4.33, "difference_as_percent": -0.7}, "search_by_charge": {"+3": "It found no state more than 0.05 eV lower.", "+2": "It found no state more than 0.05 eV lower.", "+1": "It found no state more than 0.05 eV lower.", "0": "It found no state more than 0.05 eV lower.", "−1": "It found no state more than 0.05 eV lower."}}, "g0w0": {"method": "Our DFT code ran G₀W₀ from r²SCAN, without spin–orbit coupling, on the host's own cell, with a k-mesh of 6×6×6, and on the defect's closed shells, with the supercell's 72 sites and one k-point. A closed shell's quasiparticle gives the level with the atoms held, and our own code corrects that for the cell's size, taking its charge as a point. VASP's energy of the relaxation that follows is added where an electron leaves, and subtracted where one arrives. A level that takes several electrons at once is the mean of its steps. These levels weren't converged in the cell's size or checked against measurements, and a d or f level can depend strongly on the functional from which G₀W₀ starts.", "host's_gap_eV": 2.59, "levels": {"(+3/+2)": {"r²SCAN's_level_as_percent_of_HSE06's_gap": 8, "G₀W₀'s_level_above_its_valence_band_eV": 0.2, "as_percent_of_its_gap": 8, "steps": [{"from_charge": 3, "to_charge": 2, "G₀W₀'s_level_with_the_atoms_held_eV": 0.35, "r²SCAN's_relaxation_energy_eV": 0.27, "change_in_a_larger_supercell_eV": 0.12}]}, "(0/−1)": {"r²SCAN's_level_as_percent_of_HSE06's_gap": 81, "doubt": "Our DFT code warned of this quasiparticle, or it mixes several of r²SCAN's orbitals.", "G₀W₀'s_level_above_its_valence_band_eV": 1.91, "as_percent_of_its_gap": 74, "steps": [{"from_charge": -1, "to_charge": 0, "G₀W₀'s_level_with_the_atoms_held_eV": 1.61, "r²SCAN's_relaxation_energy_eV": 0.33, "change_in_a_larger_supercell_eV": -0.03}]}}}}, "HSE06": {"method": {"name": "HSE06 supercell at one k-point, with the atoms relaxed from where r²SCAN left them after a search in PBEsol, and also from where the other hybrid did, and corrected for its size, with r²SCAN's changes of energy in a larger supercell of 144 atoms", "program": "Our DFT code, after the semilocal runs in VASP 6.6.1, with our own scripts for the search, the relaxations and the size correction", "known_error": "As it's run here, against 9 measured levels of interstitials (all in Si or Ge), this method was 0.13 eV off on average, or 12% of the gap (28% at worst), where guessing mid-gap is 26% off. Any that it didn't find in the gap (2) count as at its edge. That missed our pass mark, since it lacked over a fifth of the levels. It gave no value for 1 more. The tests of the method as it's run here weren't blind: the calculation, and our rules for which values count, were refined after results on those cases had been seen, though nothing was fitted to them."}, "values": {"host_band_gap_eV": 2.23, "stable_charges": [2, 1, 0, -1], "transition_levels": [{"charges": "+2/+1", "above_valence_band_eV": 0.24, "below_conduction_band_eV": 1.99}, {"charges": "+1/0", "above_valence_band_eV": 1.52, "below_conduction_band_eV": 0.71}, {"charges": "0/-1", "above_valence_band_eV": 1.98, "below_conduction_band_eV": 0.25}], "capture_of_a_carrier": {"charge_before": 0, "captures": "hole", "zero_phonon_line_eV": 1.52, "relaxation_energy_eV": 0.42, "mean_phonon_energy_meV": 84, "huang_rhys_factor": 5.0, "classical_barrier_to_nonradiative_capture_eV": 0.73, "emission_peak_if_radiative_eV": 1.1, "emission_width_at_300_K_eV": 0.46}}}, "DD-RSH-CAM": {"method": {"name": "DD-RSH-CAM supercell at one k-point, with the atoms relaxed from where r²SCAN left them after a search in PBEsol, and also from where the other hybrid did, and corrected for its size, with r²SCAN's changes of energy in a larger supercell of 144 atoms", "program": "Our DFT code, after the semilocal runs in VASP 6.6.1, with our own scripts for the search, the relaxations and the size correction", "known_error": "As it's run here, against 9 measured levels of interstitials (all in Si or Ge), this method was 0.23 eV off on average, or 20% of the gap (54% at worst), and mostly too high, where guessing mid-gap is 26% off. Any that it didn't find in the gap (2) count as at its edge. That missed our pass mark, since it lacked over a fifth of the levels. It gave no value for 1 more. The tests of the method as it's run here weren't blind: the calculation, and our rules for which values count, were refined after results on those cases had been seen, though nothing was fitted to them."}, "values": {"host_band_gap_eV": 2.44, "stable_charges": [2, 1, 0], "transition_levels": [{"charges": "+2/+1", "above_valence_band_eV": 0.24, "below_conduction_band_eV": 2.21}, {"charges": "+1/0", "above_valence_band_eV": 2.34, "below_conduction_band_eV": 0.1}], "capture_of_a_carrier": {"charge_before": 2, "captures": "electron", "zero_phonon_line_eV": 2.21, "relaxation_energy_eV": 0.23, "mean_phonon_energy_meV": null, "huang_rhys_factor": null, "classical_barrier_to_nonradiative_capture_eV": null, "emission_peak_if_radiative_eV": 1.98, "emission_width_at_300_K_eV": null}}}}, "agreement": "The functionals r²SCAN, HSE06 and DD-RSH-CAM agree that this defect can turn positive (a donor level), but not on whether it can also turn negative (an acceptor level): in r²SCAN it is stable at a charge of +3, +2, +1, 0 and −1; in HSE06 at +2, +1, 0 and −1; in DD-RSH-CAM at +2, +1 and 0. A level counts here however deep it is, and needn't dope the crystal. Of the levels that can be compared, (+1/0) differs most: r²SCAN, HSE06 and DD-RSH-CAM put it 63%, 68% and 96% of the way up their gaps, and differ by 33% of the gap. These results aren't independent: the hybrids start from r²SCAN's structures and spins, or from each other's, and try no other charge, and r²SCAN takes HSE06's band edges.", "formation_energy_from_the_elements_in_mid_gap": {"about": "The guest comes from its element at 0 K, and any atom that it replaces returns to its own, so no compound limits their chemical potentials. The Fermi level is in the middle of HSE06's gap, and each method has its own lowest charge there. The elements have r²SCAN's structures and magnetic orders in each method, but for weak moments and moves worth under 0.05 eV, and any change that r²SCAN found in a larger supercell is added in each. Unless it's noted otherwise, the r²SCAN and rev-vdW-DF2 values are VASP's, shifted by our DFT code's difference from it on single points in r²SCAN. The HSE06 value comes from the same code and supercells as its levels, with no dispersion forces. The rev-vdW-DF2 value comes from single points in VASP on r²SCAN's structures and spins, at each charge within 0.5 eV of the lowest in r²SCAN. HSE06's and rev-vdW-DF2's formation energies haven't been checked against measurements. The charge in mid-gap is +1 in r²SCAN, +1 in HSE06, 0 in rev-vdW-DF2. HSE06's value rests on elemental Co, and a hybrid is poorly suited to a magnetic metal.", "r²SCAN": {"program": "VASP, shifted towards our DFT code", "charge": 1, "energy_eV": 4.33}, "HSE06": {"program": "our DFT code", "charge": 1, "energy_eV": 4.0, "by_charge_with_fermi_level_at_valence_band_top_eV": {"+2": 2.65, "+1": 2.89, "0": 4.41, "−1": 6.39}}, "rev-vdW-DF2": {"program": "VASP, shifted towards our DFT code", "charge": 0, "energy_eV": 4.41}, "agreement": {"on_the_sign": "they agree", "spread_eV": 0.41, "spread_as_percent_of_the_mean_size": 10}}, "explaining_quantities": {"about": "These are for the first supercell, and the charges that came out stable, except those whose energy is only an estimate. Each functional relaxes from the last one's structure, and stops once it's predicted to gain under 8 meV more (16 in r²SCAN, after its first step), so distances may be a few hundredths of an Å off its own minimum, or still the last one's. One k-point can split bonds that should be equal, by as much as 6% for a soft centre in a narrow gap, and so a splitting of that size doesn't show a real distortion. A guest's move off its site may be false too. Orbitals are Kohn–Sham ones at the supercell's one k-point, which misses the band edges, and count from that functional's own valence-band top with no correction for the cell's charge, so they aren't transition levels. The nearest atoms needn't all be bonded.", "host_band_edges_on_r²SCAN's_structure_with_the_mean_potentials_aligned": {"r²SCAN": {"valence_band_top_eV": 0.0, "conduction_band_bottom_eV": 1.72}, "HSE06": {"valence_band_top_eV": -0.49, "conduction_band_bottom_eV": 1.74}}, "host_static_permittivity_in_r²SCAN_principal_values": [9.9, 9.9, 9.9], "r²SCAN": {"moments_and_shares": "within VASP's atomic spheres", "by_charge": {"+3": {"nearest_atoms_Å": {"Si": [2.1, 2.11, 2.11, 2.11], "C": [2.14, 2.14, 2.14, 2.14, 2.15, 2.15]}, "largest_move_of_a_host_atom_Å": 0.22, "the_cell's_moment_μB": 0, "highest_filled_orbital": {"eV": -0.36, "percent_on_the_guest": 2}, "lowest_empty_orbital": {"eV": 0.66, "percent_on_the_guest": 60}}, "+2": {"nearest_atoms_Å": {"Si": [2.09, 2.09, 2.09, 2.09], "C": [2.14, 2.14, 2.16, 2.16, 2.21, 2.22]}, "largest_move_of_a_host_atom_Å": 0.2, "the_cell's_moment_μB": 1, "moment_on_the_guest_μB": 0.83, "highest_filled_orbital": {"eV": 0.25, "percent_on_the_guest": 51}, "lowest_empty_orbital": {"eV": 0.66, "percent_on_the_guest": 57}}, "+1": {"nearest_atoms_Å": {"C": [1.82, 2.02, 2.03, 2.03], "Si": [2.22, 2.23, 2.24]}, "largest_move_of_a_host_atom_Å": 0.16, "the_cell's_moment_μB": 2, "moment_on_the_guest_μB": 1.34, "highest_filled_orbital": {"eV": 0.21, "percent_on_the_guest": 54}, "lowest_empty_orbital": {"eV": 1.34, "percent_on_the_guest": 67}}, "0": {"no_atom_moved_in_this_functional": true, "nearest_atoms_Å": {"C": [1.93, 1.97, 2.01, 2.02], "Si": [2.19, 2.26, 2.26, 2.27, 2.27, 2.34]}, "largest_move_of_a_host_atom_Å": 0.12, "the_cell's_moment_μB": 1, "moment_on_the_guest_μB": 0.74, "highest_filled_orbital": {"eV": 0.79, "percent_on_the_guest": 65}, "lowest_empty_orbital": {"eV": 1.42, "percent_on_the_guest": 66}}, "-1": {"nearest_atoms_Å": {"C": [2.0, 2.0, 2.0, 2.0], "Si": [2.23, 2.23, 2.23, 2.23, 2.23, 2.23]}, "largest_move_of_a_host_atom_Å": 0.12, "the_cell's_moment_μB": 0, "highest_filled_orbital": {"eV": 0.88, "percent_on_the_guest": 62}, "lowest_empty_orbital": {"eV": 2.72, "percent_on_the_guest": 30}}}}, "HSE06": {"moments_and_shares": "Hirshfeld's and Voronoi's, in our DFT code", "by_charge": {"+2": {"nearest_atoms_Å": {"Si": [2.1, 2.1, 2.1, 2.1], "C": [2.13, 2.13, 2.14, 2.14, 2.21, 2.21]}, "largest_move_of_a_host_atom_Å": 0.22, "the_cell's_moment_μB": 1, "moment_on_the_guest_μB": 0.85, "highest_filled_orbital": {"eV": -0.11, "percent_on_the_guest": 17}, "lowest_empty_orbital": {"eV": 1.59, "percent_on_the_guest": 43}}, "+1": {"nearest_atoms_Å": {"C": [1.81, 2.02, 2.02, 2.03], "Si": [2.23, 2.23, 2.24]}, "largest_move_of_a_host_atom_Å": 0.16, "the_cell's_moment_μB": 2, "moment_on_the_guest_μB": 1.48, "highest_filled_orbital": {"eV": 0.08, "percent_on_the_guest": 30}, "lowest_empty_orbital": {"eV": 2.43, "percent_on_the_guest": 28}}, "0": {"nearest_atoms_Å": {"C": [1.92, 1.99, 2.0, 2.02], "Si": [2.19, 2.25, 2.26, 2.26, 2.27, 2.34]}, "largest_move_of_a_host_atom_Å": 0.13, "the_cell's_moment_μB": 1, "moment_on_the_guest_μB": 0.86, "highest_filled_orbital": {"eV": 0.7, "percent_on_the_guest": 41}, "lowest_empty_orbital": {"eV": 2.54, "percent_on_the_guest": 26}}, "-1": {"nearest_atoms_Å": {"C": [1.99, 1.99, 2.0, 2.0], "Si": [2.23, 2.23, 2.23, 2.23, 2.23, 2.23]}, "largest_move_of_a_host_atom_Å": 0.11, "the_cell's_moment_μB": 0, "highest_filled_orbital": {"eV": 0.87, "percent_on_the_guest": 39}, "lowest_empty_orbital": {"eV": 3.25, "percent_on_the_guest": 7}}}}, "DD-RSH-CAM": {"moments_and_shares": "Hirshfeld's and Voronoi's, in our DFT code", "by_charge": {"+2": {"nearest_atoms_Å": {"Si": [2.1, 2.1, 2.11, 2.11], "C": [2.13, 2.13, 2.14, 2.15, 2.21, 2.21]}, "largest_move_of_a_host_atom_Å": 0.22, "the_cell's_moment_μB": 1, "moment_on_the_guest_μB": 1.0, "highest_filled_orbital": {"eV": -0.26, "percent_on_the_guest": 2}, "lowest_empty_orbital": {"eV": 2.15, "percent_on_the_guest": 42}}, "+1": {"nearest_atoms_Å": {"C": [1.82, 2.02, 2.03, 2.03], "Si": [2.24, 2.25, 2.26]}, "largest_move_of_a_host_atom_Å": 0.17, "the_cell's_moment_μB": 2, "moment_on_the_guest_μB": 1.76, "highest_filled_orbital": {"eV": 0.1, "percent_on_the_guest": 30}, "lowest_empty_orbital": {"eV": 2.96, "percent_on_the_guest": 9}}, "0": {"nearest_atoms_Å": {"C": [1.96, 1.96, 2.0, 2.0], "Si": [2.24, 2.27, 2.27, 2.29, 2.3, 2.32]}, "largest_move_of_a_host_atom_Å": 0.12, "the_cell's_moment_μB": 1, "moment_on_the_guest_μB": 1.6, "highest_filled_orbital": {"eV": 1.88, "percent_on_the_guest": 20}, "lowest_empty_orbital": {"eV": 3.04, "percent_on_the_guest": 11}}}}}, "structure": {"host": {"relaxed_in": "r²SCAN", "relaxed_by": "our DFT code", "cell": {"a": 4.357}, "sites": [["Si", "4a", 0, 0, 0], ["C", "4c", 0.25, 0.25, 0.25]], "starting_structure": "a measured one from the Crystallography Open Database"}, "defect_in_r²SCAN": {"supercell_vectors_Å": [[0.0, -4.357, 8.713], [8.713, 0.0, 4.357], [-4.357, 8.713, 0.0]], "the_16_nearest_atoms_from_the_guest_by_charge_Å": {"+3": [["Si", 1.21, -1.21, -1.21], ["Si", -1.22, -1.21, 1.22], ["Si", 1.22, 1.22, 1.22], ["Si", -1.22, 1.22, -1.21], ["C", 2.14, 0.0, 0.0], ["C", 0.0, -2.14, 0.0], ["C", 0.0, 0.01, 2.14], ["C", 0.0, 2.14, 0.0], ["C", 0.0, 0.0, -2.15], ["C", -2.15, 0.0, 0.0], ["Si", -1.12, -3.26, -1.1], ["Si", 3.26, 1.11, -1.12], ["Si", -1.11, 1.12, 3.26], ["Si", -1.12, -1.11, -3.26], ["Si", 1.11, 3.27, -1.11], ["Si", 3.27, -1.11, 1.12]], "+2": [["Si", 1.2, -1.19, -1.23], ["Si", -1.2, -1.19, 1.23], ["Si", -1.2, 1.19, -1.23], ["Si", 1.2, 1.19, 1.23], ["C", 0.0, 2.14, 0.0], ["C", 0.0, -2.14, 0.0], ["C", 2.16, 0.0, 0.0], ["C", -2.16, 0.0, 0.0], ["C", 0.0, 0.0, 2.21], ["C", 0.0, 0.0, -2.22], ["Si", -1.11, -3.25, -1.1], ["Si", 3.26, 1.1, -1.11], ["Si", 1.11, 3.26, -1.11], ["Si", -1.1, 3.26, 1.11], ["Si", 1.11, -3.26, 1.11], ["Si", -3.26, 1.11, 1.11]], "+1": [["C", -1.03, 1.07, 1.05], ["C", -1.01, -1.23, -1.25], ["C", 1.25, -1.23, 1.02], ["C", 1.25, 1.03, -1.23], ["Si", -2.21, -0.14, -0.15], ["Si", 0.16, -0.13, 2.22], ["Si", 0.16, 2.23, -0.15], ["Si", 0.11, -2.35, -0.11], ["Si", 0.11, -0.1, -2.37], ["Si", 2.38, -0.1, -0.11], ["C", -3.18, -1.2, 1.0], ["C", -0.99, -1.2, 3.19], ["C", -3.19, 1.01, -1.21], ["C", -0.99, 3.2, -1.22], ["C", 1.22, 1.01, 3.19], ["C", 1.22, 3.2, 1.0]], "0": [["C", -1.01, 1.15, 1.17], ["C", -1.07, -1.18, -1.17], ["C", 1.24, 1.11, -1.12], ["C", 1.24, -1.14, 1.12], ["Si", -2.19, -0.06, -0.05], ["Si", 0.08, 2.25, -0.02], ["Si", 0.06, -0.03, -2.26], ["Si", 0.08, -0.02, 2.26], ["Si", 0.07, -2.27, -0.01], ["Si", 2.34, -0.02, -0.01], ["C", -3.2, 1.09, -1.1], ["C", -3.21, -1.11, 1.09], ["C", -1.02, 3.27, -1.12], ["C", -1.02, 1.08, -3.29], ["C", -1.02, -1.12, 3.28], ["C", -1.02, -3.3, 1.1]], "-1": [["C", 1.16, 1.15, -1.16], ["C", -1.16, 1.15, 1.15], ["C", -1.16, -1.16, -1.15], ["C", 1.16, -1.16, 1.15], ["Si", 0.0, 2.23, 0.0], ["Si", 2.23, 0.0, 0.0], ["Si", 0.0, 0.0, 2.23], ["Si", -0.01, 0.0, -2.23], ["Si", -2.23, 0.0, 0.0], ["Si", -0.01, -2.23, 0.0], ["C", 1.1, 3.27, 1.09], ["C", 3.28, 1.09, 1.09], ["C", 1.1, 1.1, 3.28], ["C", 1.09, -1.1, -3.28], ["C", -1.1, 3.28, -1.1], ["C", 3.27, -1.11, -1.1]]}}}, "notes": {"on all the methods": ["Charges from +3 to −1 were calculated, in a supercell of 72 atoms whose images lie 9.7 Å apart. There, at one mean-value k-point, away from Γ, VASP relaxed 94 defect structures with PBEsol, and then, with r²SCAN, the best at each charge that the defect held. A relaxation stops, often at its first step in the second functional, once it is predicted to gain under 4 meV more in the first or 8 meV in the second (16 after its first step), and that gain is counted. One that runs out of steps may have up to 50 meV left. The size correction (after Kumagai and Oba) uses a static permittivity of 9.9. Of the structures in PBEsol, 60 began from random places, at charges of +3, +2, +1, 0 and −1. Where PBEsol left other forms near the best there, the lowest few were relaxed in r²SCAN too. Last, three in PBEsol began from the best structure of a nearby charge. That stage, with its finds carried to nearby charges, lowered the first supercell's own state by 0.12 eV at +2.", "Only its likeliest places and some random ones were calculated, so a lower one may have been missed.", "A guest that takes a host atom's site, and leaves that atom between the others, can count as this defect too, but the search often misses such forms. The values aren't compared with those of the two as separate defects, which may cost less.", "Only the nearest neighbours are listed, so longer bonds may be left out.", "Every value leaves out spin–orbit coupling, which in r²SCAN hardly changes the host's gap.", "The host was relaxed with its symmetry kept. On a coarser k-mesh that both codes took, VASP's gap with the supercell's PAW files differs from our DFT code's in HSE06 by +0.004 eV (+0.2%), and in DD-RSH-CAM by +0.025 eV (+1.0%).", "DD-RSH-CAM's share of exact exchange comes from the electronic permittivity in r²SCAN, and wasn't made self-consistent. Fitted to the screening in the random-phase approximation on r²SCAN's bands, its inverse range is 1.45 Å⁻¹.", "The search can still miss a lower structure. In 91 settled defects of a random sample, twelve further random starting structures at each charge that they held lowered the least energy at some Fermi level by over 0.1 eV in 11, in r²SCAN's first supercell. The median of those falls was 0.4 eV (17% of the gap), and the largest 1.9 eV. Counting unstable charges too, 27 of 424 states fell by over 0.1 eV. This record's values include no such further random structures.", "At a charge of +2, the stage with random starts replaced the search's earlier state, for a gain of under 0.5 eV. That earlier state didn't go on to any larger supercell or hybrid, where it could be the lower. ", "To scale any error here, 0.1 eV is 4.5% of this crystal's gap in HSE06. The tests and other runs of ours that the methods' notes cite mostly used earlier builds of the programs."], "on r²SCAN": ["Aligned by the mean electrostatic potential, HSE06's valence-band top lies 0.49 eV below r²SCAN's, and its conduction-band bottom 0.01 eV above r²SCAN's, whose gap is 1.72 eV with the supercell's settings. Unless it is said below, a deep level stays put while those edges move, so its depth changes by that edge's shift.", "With r²SCAN, VASP also relaxed the states that are stable or nearly so in a larger supercell, of 144 atoms whose images lie 12.7 Å apart, and corrected them likewise. That changed their energies by −0.24 eV at +3, −0.12 eV at +2, +0.01 eV at +1, +0.06 eV at 0 and +0.03 eV at −1. The results include those changes, while the structures and the relaxation that follows a capture are the first cell's. Any other charge takes the change of the nearest one that was repeated. Counting from the valence-band top, the first cell alone gave (+3/+2) at 0.06 eV; (+2/+1) at 0.23 eV; (+1/0) at 1.35 eV; (0/−1) at 1.83 eV. A still larger cell might move (+3/+2) and (+2/+1) by up to as much again, either way.", "At a charge of +3, it has 4 Si at 2.11 Å and 6 C at 2.14 Å. At a charge of +2, with one unpaired electron and 82% of the atoms' spin on one Co, it has 4 Si at 2.09 Å and 6 C at 2.14 to 2.22 Å. At a charge of +1, with two unpaired electrons and 76% of the atoms' spin on one Co, it has 4 C at 1.82 to 2.03 Å and 1 Si at 2.22 Å. At a charge of 0, with one unpaired electron and 76% of the atoms' spin on one Co, it has 4 C at 1.93 to 2.02 Å and 6 Si at 2.19 to 2.34 Å. At a charge of −1, it has 4 C at 2.00 Å and 6 Si at 2.23 Å.", "From its element at 0 K, whatever else that would form, it costs 0.40 eV less.", "At a charge of 0 the defect can capture a hole from the valence-band top, which frees 1.41 eV. The atoms then move, by 1.2 amu^½ Å in mass-weighted distance, and give 0.34 eV to phonons, so the emission peaks at 1.06 eV. Of that relaxation, 0.11 eV is the correction for the cell's size, mostly for the ions' polarisation beyond it. The motion and its forces are only those within the cell. By the forces that set off that motion, the phonons' mean energy is 79 meV, and so the Huang–Rhys factor is 4.3. That makes the band 0.39 eV wide at half its height in the cold, and 0.41 eV at 300 K. The two states' parabolas cross 0.82 eV up, which is the classical barrier to capture without light. Any error in HSE06's gap passes into these energies. Stiff modes rule the phonons' mean energy, so the Huang–Rhys factor is a lower bound. This isn't the light of a transition within Co's own d or f shells, which wasn't calculated. In our tests of an earlier version of this method in GaN, emission peaks were 0.15 to 0.9 eV too low, or 4 to 26% of its gap.", "Where Co has a partly filled d or f shell, its levels are less sure, since r²SCAN misplaces such a shell. That near the valence-band top, and at so high a charge, (+3/+2) may not lie in the gap at all, given the error of the correction for the cell's size.", "The size correction reaches 2.5 eV in the first supercell, so the energy at a charge of +3 is less sure. The level (+3/+2) lies inside r²SCAN's own valence band, and would leave the gap if it moved with that edge to HSE06's. The level (+2/+1) lies inside r²SCAN's own valence band, and would leave the gap if it moved with that edge to HSE06's. The charge +2 is stable by only 0.09 eV, which is within this method's error, so it may not be stable at all.", "The chemical potentials rest on energies at 0 K in r²SCAN, by our DFT code, of the elements, the host and any competing phases, each relaxed within its symmetry and searched for lower magnetic states in small cells. Those phases were picked from lists of known and predicted crystals by earlier calculations and learned potentials' estimates, so one may have been missed. Unmeasured cells that seem to be only the host with a little of the guest weren't counted."], "on HSE06": ["Our DFT code then relaxed the perfect cell and six of the defect's structures in HSE06, on the same lattice. The perfect cell's atoms hardly moved. The valence-band top is the perfect cell's highest level, moved by HSE06's step from its k-point to the true top, and the gap of 2.2 eV is HSE06's by our DFT code.", "At each structure's end our DFT code searched for a lower electronic state, with the net spin free. The atoms were held in that search, so it can miss a state that is lower only once they have moved. For the states that count it found none more than 0.03 eV lower.", "At a charge of −1 the defect was also relaxed from the structure and spin that it has in DD-RSH-CAM, which gave no clearly lower state that it holds tightly.", "With r²SCAN, VASP also relaxed the states that are stable or nearly so in a larger supercell, of 144 atoms whose images lie 12.7 Å apart, and corrected them likewise. That changed their energies by −0.24 eV at +3, −0.12 eV at +2, +0.01 eV at +1, +0.06 eV at 0 and +0.03 eV at −1. HSE06 wasn't run in that cell, and its energies at those charges are given the same changes. A still larger cell might move a level by up to as much again, either way. Any other charge takes the change of the nearest one that was repeated.", "As the Fermi level rises through the gap, the defect's charge goes from +2 to +1, then 0, then −1. (+2/+1) lies 0.24 eV above the valence-band top and 1.99 eV below the conduction-band bottom. (+1/0) lies 1.52 eV above the valence-band top and 0.71 eV below the conduction-band bottom. (0/−1) lies 1.98 eV above the valence-band top and 0.25 eV below the conduction-band bottom.", "Counting from the valence-band top, the study from r²SCAN's energies, in the same gap, has (+3/+2) at 0.18 eV; (+2/+1) at 0.36 eV; (+1/0) at 1.41 eV; (0/−1) at 1.80 eV.", "At a charge of +2, with one unpaired electron and 77% of the atoms' spin on one Co, it has 4 Si at 2.10 Å and 6 C at 2.13 to 2.21 Å. At a charge of +1, with two unpaired electrons and 74% of the atoms' spin on one Co, it has 4 C at 1.81 to 2.03 Å. At a charge of 0, with one unpaired electron and 80% of the atoms' spin on one Co, it has 4 C at 1.92 to 2.02 Å and 6 Si at 2.19 to 2.34 Å. At a charge of −1, it has 4 C at 1.99 Å and 6 Si at 2.23 Å.", "The defect's own relaxation in HSE06 gained 0.04 eV at +3, 0.02 eV at +2, 0.00 eV at +1, 0.01 eV at 0 and 0.00 eV at −1.", "At a charge of 0 the defect can capture a hole from the valence-band top, which frees 1.52 eV. The atoms then move, by 1.2 amu^½ Å in mass-weighted distance, and give 0.42 eV to phonons, so the emission peaks at 1.10 eV. Of that relaxation, 0.11 eV is the correction for the cell's size, mostly for the ions' polarisation beyond it. The motion and its forces are only those within the cell. By the forces that set off that motion, the phonons' mean energy is 84 meV, and so the Huang–Rhys factor is 5.0. That makes the band 0.44 eV wide at half its height in the cold, and 0.46 eV at 300 K. The two states' parabolas cross 0.73 eV up, which is the classical barrier to capture without light. Any error in HSE06's gap passes into these energies. Stiff modes rule the phonons' mean energy, so the Huang–Rhys factor is a lower bound. This isn't the light of a transition within Co's own d or f shells, which wasn't calculated. This hybrid's light, as it's calculated here, wasn't checked against measurement.", "Where Co has a partly filled d or f shell, its levels are less sure, since its starting structures and spins come from semilocal functionals, and a hybrid too can misplace such a shell. That near the valence-band top, and at so high a charge, (+2/+1) may not lie in the gap at all, given the error of the correction for the cell's size."], "on DD-RSH-CAM": ["Our DFT code then relaxed the perfect cell and six of the defect's structures in DD-RSH-CAM, on the same lattice. The perfect cell's atoms hardly moved. The valence-band top is the perfect cell's highest level, moved by DD-RSH-CAM's step from its k-point to the true top, and the gap of 2.4 eV is DD-RSH-CAM's by our DFT code. DD-RSH-CAM's share of exact exchange falls from 100% at short range to 15% at long range, which is the inverse of the crystal's electronic permittivity, and is half way between at 0.3 Å.", "At each structure's end our DFT code searched for a lower electronic state, with the net spin free. The atoms were held in that search, so it can miss a state that is lower only once they have moved. At a charge of −1 the state that counts is that search's, with opposed moments and no net spin, and lies 0.33 eV below the state with no net spin from which the search began, which is part of its gain on relaxing.", "At a charge of −1 the defect was also relaxed from the structure and spin that it has in HSE06, which gave no clearly lower state that it holds tightly.", "With r²SCAN, VASP also relaxed the states that are stable or nearly so in a larger supercell, of 144 atoms whose images lie 12.7 Å apart, and corrected them likewise. That changed their energies by −0.24 eV at +3, −0.12 eV at +2, +0.01 eV at +1, +0.06 eV at 0 and +0.03 eV at −1. DD-RSH-CAM wasn't run in that cell, and its energies at those charges are given the same changes. A still larger cell might move a level by up to as much again, either way. Any other charge takes the change of the nearest one that was repeated.", "As the Fermi level rises through the gap, the defect's charge goes from +2 to +1, then 0. (+2/+1) lies 0.24 eV above the valence-band top and 2.21 eV below the conduction-band bottom. (+1/0) lies 2.34 eV above the valence-band top and 0.10 eV below the conduction-band bottom. No negative state was found to be stable in the gap (though the crossing (0/−1) lies only 0.25 eV inside the conduction band).", "Counting from the valence-band top, the study from r²SCAN's energies, in HSE06's gap of 2.2 eV, has (+3/+2) at 0.18 eV; (+2/+1) at 0.36 eV; (+1/0) at 1.41 eV; (0/−1) at 1.80 eV. That puts (+3/+2) 2.05 eV, (+2/+1) 1.87 eV, (+1/0) 0.82 eV and (0/−1) 0.43 eV below HSE06's conduction-band bottom.", "At a charge of +2, with one unpaired electron and 79% of the atoms' spin on one Co, it has 4 Si at 2.10 Å and 6 C at 2.13 to 2.21 Å. At a charge of +1, with two unpaired electrons and 87% of the atoms' spin on one Co, it has 4 C at 1.82 to 2.03 Å. At a charge of 0, with one unpaired electron and 69% of the atoms' spin on one Co, it has 4 C at 1.96 to 2.00 Å and 6 Si at 2.24 to 2.32 Å.", "The defect's own relaxation in DD-RSH-CAM gained 0.07 eV at +3, 0.04 eV at +2, 0.02 eV at +1, 0.08 eV at 0 and 0.34 eV at −1.", "At a charge of +2 the defect can capture an electron from the conduction-band bottom, which frees 2.21 eV. The atoms then rearrange, by 14.0 amu^½ Å in mass-weighted distance, and give 0.23 eV to phonons, so the emission peaks at 1.98 eV. Of that relaxation, 0.11 eV is the correction for the cell's size, mostly for the ions' polarisation beyond it. The motion and its forces are only those within the cell. An atom moves by 1.5 Å or more, even to the nearest copy of the final structure. Any error in DD-RSH-CAM's gap passes into these energies. So this capture's relaxation probably includes a step from one well to another, which one pair of parabolas doesn't describe, and no phonon energy, Huang–Rhys factor, barrier or width is given. This isn't the light of a transition within Co's own d or f shells, which wasn't calculated. This hybrid's light, as it's calculated here, wasn't checked against measurement.", "Where Co has a partly filled d or f shell, its levels are less sure, since its starting structures and spins come from semilocal functionals, and a hybrid too can misplace such a shell. That near the valence-band top, and at so high a charge, (+2/+1) may not lie in the gap at all, given the error of the correction for the cell's size."]}, "run_times": ["HSE06 single point, with a search for lower states, in our DFT code (72 atoms): 85 s on 8 vCPUs (AMD EPYC).", "HSE06 relaxation, with a search for lower states, in our DFT code (72 atoms): 34 s on 8 vCPUs (AMD EPYC).", "HSE06 band edges of the host in our DFT code (2 atoms): 5 s on 16 vCPUs (AMD EPYC).", "HSE06 relaxation, with a search for lower states, in our DFT code, 6 runs (73 atoms): 12 to 25 s each on one H200.", "DD-RSH-CAM single point, with a search for lower states, in our DFT code (72 atoms): 107 s on 8 vCPUs (AMD EPYC).", "DD-RSH-CAM relaxation, with a search for lower states, in our DFT code, 2 runs (72 to 73 atoms): 48 to 1,886 s each on 8 vCPUs (AMD EPYC, Intel Xeon).", "DD-RSH-CAM band edges of the host in our DFT code (2 atoms): 7 s on 16 vCPUs (AMD EPYC).", "DD-RSH-CAM relaxation, with a search for lower states, in our DFT code, 6 runs (73 atoms): 32 to 54 s each on one H200.", "HSE06 single point, with a search for lower states, in our DFT code (73 atoms): 26 s on one H200.", "DD-RSH-CAM single point, with a search for lower states, in our DFT code (73 atoms): 25 s on one H200.", "HSE06 single point of a reference in our DFT code (2 atoms): 239 s on 8 vCPUs (AMD EPYC).", "r²SCAN single point, with a search for lower states, in our DFT code, 6 runs (72 to 73 atoms): 25 to 78 s each on 8 vCPUs (AMD EPYC, Intel Xeon).", "r²SCAN single point of a reference in our DFT code (2 atoms): 28 s on 8 vCPUs (AMD EPYC).", "G₀W₀ of the host in our DFT code (2 atoms): 9 s on 16 vCPUs (Intel Xeon).", "G₀W₀ of a doped supercell in our DFT code, 2 runs (73 atoms): 23 to 47 s each on 16 vCPUs (AMD EPYC)."]}